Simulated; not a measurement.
{"material": "amorphous Al₄₀Zr₂₇Hf₂₂Te₁₁ oxide", "family": "optical oxide films and glasses", "design": {"base": "Al", "second": "Te", "second_percent": 11, "third": "Hf", "third_percent": 22, "fourth": "Zr", "fourth_percent": 27}, "nominal_atomic_percent": {"Al": 14.29, "Hf": 7.86, "O": 64.29, "Te": 3.93, "Zr": 9.64}, "method": "One cell of this glass, which learned potentials quenched from the melt and DFT then relaxed. One cell's values scatter about the glass's. Springs kept the hot anions from pairing. So fast a quench leaves more disorder than a real glass has, and the composition may really crystallise or unmix. VASP then calculated the cells in r²SCAN+rVV10 at one k-point, without spin. A cell counts as relaxed if no force is over 0.15 eV/Å. A learned potential proposes how the ions follow a strain or a field, and directions in which it slides are pinned. That can leave one cell's modulus a fifth too high. The moduli are Voigt's averages, an upper bound. Neighbours are counted within 1.32 times the cation's usual distance to its three nearest anions, and their means are over the cations. The mean bond length averages each kind of bond's median. The formation energy is from the elements' crystals and molecules, whose runs had their own cutoff and k-meshes, with no correction. The electrons' responses are plain r²SCAN's. The spectrum is of independent electrons on a finer mesh, with the empty bands raised by HSE06's shift. Tauc's line is fitted where α is 30,000 to 200,000 per cm, and no gap is given where it ends well below the cells' lowest transitions. The index is at 633 nm, from ε∞ in a finite field, with that spectrum's dispersion.", "check_against_measurements": {"summary": "Against measurements on dense films and bulk glasses of oxides and oxynitrides, this method's mean error, and its root-mean-square error in a change, were: density 1% low and 5% (45 cases); Young's modulus 18% low and 21% (29 cases); index 1% high and 3% (34 cases); dielectric constant κ 3% low and 37% (76 cases); Tauc gap 13% low and 23% (31 cases, and 1 with no value). Over amorphous materials of all sorts, they were 1% high and 2% for 50 bond lengths, and 1% high and 13% for 53 coordination numbers. No formation energy or thermal conductivity was compared.", "properties": {"density": {"bar": "met", "least_change_taken_as_resolved": "12%"}, "Young's modulus": {"bar": "missed, with an error in a change of 21% (23% among films), against a bar of 11% and 64% for predicting no change", "least_change_taken_as_resolved": "26%"}, "refractive index": {"bar": "missed, with an error in a change of 4.1% among films, against a bar of 3.5% and 19% for predicting no change", "least_change_taken_as_resolved": "7%"}, "dielectric constant κ": {"bar": "missed, with an error in a change of 37% (45% among films), against a bar of 15% and 90% for predicting no change", "least_change_taken_as_resolved": "57%"}, "Tauc gap": {"bar": "missed, with an error in a change of 23%, against a bar of 9% and 39% for predicting no change", "least_change_taken_as_resolved": "26%"}, "mean bond length": {"bar": "missed, with an error in a change of 2.7% among films, against a bar of 2% and 22% for predicting no change", "least_change_taken_as_resolved": "4%"}, "mean coordination number": {"bar": "missed, with an error in a change of 13% (15% among films), against a bar of 10% and 69% for predicting no change", "least_change_taken_as_resolved": "17%"}}}, "atoms_in_the_cell": {"Al": 14, "Hf": 7, "O": 63, "Te": 4, "Zr": 10}, "density_g_per_cm3": 5.555, "youngs_modulus_gpa": 149.453, "mean_coordination": 5.514, "mean_bond_length_angstrom": 2.012, "formation_energy_ev_per_atom": -3.209, "static_dielectric_constant": 14.467, "refractive_index": 1.978, "tauc_gap_ev": 4.673, "bulk_modulus_gpa": 119.178, "shear_modulus_gpa": 57.883, "electronic_dielectric_constant": 3.795, "hse06_gap_between_levels_at_gamma_ev": 5.069, "failures": [], "structure_from_the_learned_potential": {"cubic_cell_side_angstrom": 10.675, "positions_angstrom": {"Al": [[5.994, 0.478, 3.736], [9.011, 7.238, 5.648], [9.027, 0.368, 9.622], [6.298, 8.88, 5.288], [5.619, 6.224, 6.79], [0.562, 0.482, 3.335], [8.088, 10.282, 1.914], [6.708, 8.405, 8.798], [1.207, 0.276, 6.196], [6.03, 0.908, 0.536], [1.294, 6.795, 5.148], [5.99, 8.486, 2.011], [1.737, 2.956, 1.21], [3.21, 2.086, 3.195]], "Hf": [[10.448, 8.974, 0.775], [0.509, 8.619, 8.043], [7.845, 3.351, 10.203], [3.933, 8.981, 7.48], [3.465, 7.759, 10.596], [8.209, 6.532, 1.188], [0.451, 3.009, 8.512]], "O": [[10.102, 3.615, 6.776], [8.172, 8.775, 5.299], [6.677, 6.897, 2.471], [1.332, 5.136, 4.557], [0.148, 1.23, 5.02], [4.671, 4.959, 8.022], [2.143, 9.842, 7.174], [6.509, 9.867, 0.968], [8.43, 1.402, 6.79], [7.865, 9.895, 8.669], [4.047, 7.044, 6.958], [1.871, 10.417, 4.528], [5.53, 4.305, 2.916], [8.001, 4.38, 8.381], [10.406, 7.443, 9.66], [8.483, 5.077, 2.814], [2.448, 8.109, 8.805], [0.97, 4.519, 1.542], [4.326, 9.328, 5.349], [6.203, 9.389, 3.505], [6.29, 2.592, 7.416], [10.262, 6.758, 1.634], [4.291, 0.644, 0.143], [0.769, 4.994, 8.939], [9.209, 0.055, 0.66], [8.331, 5.572, 5.573], [9.265, 5.23, 10.485], [0.7, 9.815, 2.235], [2.282, 4.186, 6.981], [2.907, 5.884, 10.161], [10.432, 9.875, 6.522], [1.369, 1.751, 7.23], [4.972, 8.475, 9.333], [6.886, 6.847, 7.869], [9.527, 2.12, 9.266], [1.537, 1.726, 2.487], [1.63, 7.896, 0.654], [10.34, 7.052, 4.494], [8.872, 2.896, 1.116], [7.7, 7.514, 10.106], [4.385, 0.856, 3.361], [7.477, 3.201, 4.531], [3.44, 3.136, 1.763], [7.178, 1.299, 9.798], [6.076, 7.074, 5.193], [8.652, 8.574, 1.831], [4.4, 7.984, 1.608], [9.555, 7.449, 7.301], [2.796, 2.636, 4.757], [1.363, 6.975, 6.85], [7.004, 1.124, 2.393], [5.941, 2.768, 0.546], [6.701, 0.268, 5.364], [3.924, 2.765, 8.903], [10.586, 9.992, 9.443], [5.864, 4.656, 5.91], [2.463, 7.629, 4.204], [6.056, 9.176, 7.122], [1.612, 2.474, 10.214], [6.852, 5.011, 0.435], [4.574, 0.349, 8.033], [9.221, 0.466, 3.342], [10.286, 3.389, 3.788]], "Te": [[3.221, 9.271, 3.764], [4.514, 3.347, 7.009], [5.04, 4.36, 1.106], [3.2, 1.073, 9.343]], "Zr": [[1.079, 3.257, 5.431], [6.777, 5.448, 4.092], [8.711, 6.293, 8.755], [8.592, 2.614, 2.981], [0.78, 5.989, 0.057], [8.058, 3.56, 6.481], [8.963, 0.029, 5.43], [6.635, 0.532, 7.626], [10.508, 5.337, 3.151], [2.634, 5.851, 8.027]]}}, "structure_relaxed_by_dft": {"cubic_cell_side_angstrom": 10.665, "positions_angstrom": {"Al": [[5.994, 0.489, 3.74], [8.999, 7.231, 5.64], [9.026, 0.376, 9.614], [6.292, 8.876, 5.284], [5.612, 6.214, 6.791], [0.56, 0.477, 3.325], [8.084, 10.274, 1.925], [6.709, 8.391, 8.799], [1.206, 0.274, 6.189], [6.03, 0.912, 0.539], [1.298, 6.792, 5.142], [5.995, 8.483, 2.007], [1.727, 2.953, 1.201], [3.211, 2.091, 3.181]], "Hf": [[10.431, 8.958, 0.764], [0.508, 8.613, 8.03], [7.845, 3.348, 10.189], [3.928, 8.969, 7.47], [3.454, 7.749, 10.587], [8.196, 6.52, 1.194], [0.464, 3.015, 8.496]], "O": [[10.092, 3.605, 6.764], [8.164, 8.767, 5.298], [6.66, 6.886, 2.478], [1.339, 5.136, 4.546], [0.148, 1.226, 5.014], [4.658, 4.952, 8.01], [2.138, 9.824, 7.159], [6.504, 9.867, 0.97], [8.424, 1.394, 6.794], [7.866, 9.88, 8.662], [4.04, 7.032, 6.943], [1.875, 10.403, 4.521], [5.53, 4.286, 2.897], [7.99, 4.379, 8.371], [10.396, 7.443, 9.655], [8.466, 5.061, 2.808], [2.453, 8.099, 8.796], [0.957, 4.508, 1.541], [4.322, 9.318, 5.338], [6.202, 9.388, 3.5], [6.272, 2.592, 7.428], [10.251, 6.759, 1.64], [4.291, 0.663, 0.144], [0.734, 5.002, 8.924], [9.195, 0.049, 0.66], [8.324, 5.567, 5.56], [9.251, 5.225, 10.481], [0.7, 9.796, 2.235], [2.237, 4.172, 6.993], [2.9, 5.871, 10.149], [10.422, 9.863, 6.516], [1.374, 1.739, 7.228], [4.972, 8.469, 9.326], [6.883, 6.837, 7.863], [9.521, 2.126, 9.255], [1.537, 1.723, 2.478], [1.624, 7.888, 0.647], [10.333, 7.05, 4.494], [8.875, 2.896, 1.11], [7.701, 7.504, 10.1], [4.386, 0.863, 3.354], [7.464, 3.199, 4.535], [3.435, 3.136, 1.742], [7.182, 1.296, 9.784], [6.07, 7.072, 5.196], [8.627, 8.561, 1.829], [4.407, 7.968, 1.602], [9.554, 7.443, 7.289], [2.797, 2.647, 4.742], [1.363, 6.971, 6.844], [7.004, 1.125, 2.395], [5.949, 2.769, 0.554], [6.692, 0.264, 5.367], [3.925, 2.75, 8.897], [10.577, 9.988, 9.433], [5.848, 4.647, 5.907], [2.463, 7.631, 4.202], [6.053, 9.163, 7.119], [1.608, 2.474, 10.193], [6.838, 5.005, 0.437], [4.56, 0.347, 8.027], [9.22, 0.465, 3.334], [10.279, 3.383, 3.784]], "Te": [[3.215, 9.263, 3.761], [4.517, 3.335, 7.016], [5.038, 4.354, 1.097], [3.205, 1.061, 9.331]], "Zr": [[1.073, 3.253, 5.416], [6.751, 5.439, 4.087], [8.718, 6.284, 8.742], [8.576, 2.628, 2.974], [0.769, 5.977, 0.064], [8.055, 3.552, 6.479], [8.96, 0.028, 5.42], [6.637, 0.524, 7.624], [10.493, 5.335, 3.153], [2.628, 5.842, 8.024]]}}, "run_times": ["melt and quench on the learned potential PET-MAD-S 1.6 (with VASP's single points, to correct its pressure), 6 runs (98 to 101 atoms): 7,493 to 9,624 s each on 4 vCPUs (AMD EPYC).", "r²SCAN+rVV10 relaxation in VASP, 6 runs (98 to 101 atoms): 387 to 886 s each on 16 vCPUs (AMD EPYC).", "r²SCAN response to a field in VASP, 4 runs (98 to 101 atoms): 779 to 1,968 s each on 16 vCPUs (AMD EPYC, Intel Xeon).", "r²SCAN+rVV10 force constants in VASP, 4 runs (98 to 101 atoms): 548 to 739 s each on 16 vCPUs (AMD EPYC).", "r²SCAN+rVV10 elastic constants in VASP, 6 runs (98 to 101 atoms): 669 to 1,739 s each on 16 vCPUs (AMD EPYC).", "HSE06 levels in VASP, 4 runs (98 to 101 atoms): 142 to 216 s each on 16 vCPUs (AMD EPYC, Intel Xeon).", "r²SCAN optical spectrum in VASP, 4 runs (98 to 101 atoms): 504 to 908 s each on 16 vCPUs (AMD EPYC)."]}